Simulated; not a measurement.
{"series": "Core levels after a step on hydroxylated monoclinic HfO₂(-111), with 2.3 terminal OH and 2.3 bridging OH per nm²: M(NtBu)₂(NMe₂)₂ binds at O–H and loses NMe₂ as HNMe₂", "what_changes": "the central atom M", "about": "These values are gathered from the members' own records, and the series may have further members that aren't given here. A pair of members is compared in the methods that have both. The methods disagree on it if two put it in opposite orders, each by more than any stated margin, and it's otherwise too close to tell if one is within that margin. Signs are counted likewise. A percentage is null where the mean size is within the margin. Agreement between methods doesn't show that they're right.", "quantities": [{"quantity": "N 1s binding energy from the clean face's vacuum level, in eV", "methods_and_checks": ["Plane-wave PAW DFT in VASP 6.6.1, as the difference of total energies with and without a core hole, corrected on a surface for the hole's periodic images. Each functional takes the same structure, which r²SCAN+rVV10 in our DFT code relaxed, mostly from a learned potential's proposal. Each element's binding energies are tied to one measured line, so the functionals' agreement on their size shows little, and it's their changes between members that test them. The runs have a frozen core, and on our test molecules r²SCAN's 2p shifts of Al, Si, P and S were on average 6 to 7% larger than all-electron PySCF's, by up to 0.6 eV, and some metals' were off by as large a share or more. A small shift whose initial- and final-state parts nearly cancel can be off by a larger one. A member with unlike atoms of an element gives the sort that its note names. Unless the quantity names an element, that atom can be of another element from one member to the next, as the one that binds comes first. Outside metals each face has its own zero, its vacuum level, so a change of binding energy between faces includes that of their potentials, and spectra wouldn't show it as it stands. Members can differ in their site and coverage, and their own records have the known errors."], "members": [{"member": "Mo", "note": "1s of N in C10H24MoN3, bonded to 2 C and Mo, and to Hf of the surface; its sort is unchecked against measurements", "r²SCAN": 403.3, "HSE06": 403.42, "PBEsol": 403.45}, {"member": "W", "note": "1s of N in C10H24N3W, bonded to 2 C and W, and to Hf of the surface; its sort is unchecked against measurements", "r²SCAN": 403.41, "HSE06": 403.52, "PBEsol": 403.55}], "agreement": {"margin": 0.1, "all methods": {"on_each_member's_sign": {"agree": 2, "disagree": 0}, "on_each_pair's_order": {"agree": 0, "disagree": 0, "too_close_to_tell": 1}}, "HSE06 against r²SCAN": {"on_each_member's_sign": {"agree": 2, "disagree": 0}, "on_each_pair's_order": {"agree": 0, "disagree": 0, "too_close_to_tell": 1}, "mean_difference": 0.115, "mean_absolute_difference_as_percent_of_the_mean_size": 0.0, "mean_absolute_difference_in_changes_between_members_as_percent_of_their_mean_size": 9.1}, "PBEsol against r²SCAN": {"on_each_member's_sign": {"agree": 2, "disagree": 0}, "on_each_pair's_order": {"agree": 0, "disagree": 0, "too_close_to_tell": 1}, "mean_difference": 0.145, "mean_absolute_difference_as_percent_of_the_mean_size": 0.0, "mean_absolute_difference_in_changes_between_members_as_percent_of_their_mean_size": 9.1}}}, {"quantity": "C 1s binding energy from the clean face's vacuum level, in eV", "methods_and_checks": ["Plane-wave PAW DFT in VASP 6.6.1, as the difference of total energies with and without a core hole, corrected on a surface for the hole's periodic images. Each functional takes the same structure, which r²SCAN+rVV10 in our DFT code relaxed, mostly from a learned potential's proposal. Each element's binding energies are tied to one measured line, so the functionals' agreement on their size shows little, and it's their changes between members that test them. The runs have a frozen core, and on our test molecules r²SCAN's 2p shifts of Al, Si, P and S were on average 6 to 7% larger than all-electron PySCF's, by up to 0.6 eV, and some metals' were off by as large a share or more. A small shift whose initial- and final-state parts nearly cancel can be off by a larger one. A member with unlike atoms of an element gives the sort that its note names. Unless the quantity names an element, that atom can be of another element from one member to the next, as the one that binds comes first. Outside metals each face has its own zero, its vacuum level, so a change of binding energy between faces includes that of their potentials, and spectra wouldn't show it as it stands. Members can differ in their site and coverage, and their own records have the known errors."], "members": [{"member": "Mo", "note": "1s of C in C10H24MoN3, bonded to 3 H and N; its sort is unchecked against measurements", "r²SCAN": 289.99, "HSE06": 290.04, "PBEsol": 289.93}, {"member": "W", "note": "1s of C in C10H24N3W, bonded to 3 H and N; its sort is unchecked against measurements", "r²SCAN": 290.0, "HSE06": 290.05, "PBEsol": 289.93}], "agreement": {"margin": 0.1, "all methods": {"on_each_member's_sign": {"agree": 2, "disagree": 0}, "on_each_pair's_order": {"agree": 0, "disagree": 0, "too_close_to_tell": 1}}, "HSE06 against r²SCAN": {"on_each_member's_sign": {"agree": 2, "disagree": 0}, "on_each_pair's_order": {"agree": 0, "disagree": 0, "too_close_to_tell": 1}, "mean_difference": 0.05, "mean_absolute_difference_as_percent_of_the_mean_size": 0.0, "mean_absolute_difference_in_changes_between_members_as_percent_of_their_mean_size": null}, "PBEsol against r²SCAN": {"on_each_member's_sign": {"agree": 2, "disagree": 0}, "on_each_pair's_order": {"agree": 0, "disagree": 0, "too_close_to_tell": 1}, "mean_difference": -0.065, "mean_absolute_difference_as_percent_of_the_mean_size": 0.0, "mean_absolute_difference_in_changes_between_members_as_percent_of_their_mean_size": null}}}, {"quantity": "shift from the substrate's own line, of a surface atom that the species has changed, in eV", "methods_and_checks": ["Plane-wave PAW DFT in VASP 6.6.1, as the difference of total energies with and without a core hole, corrected on a surface for the hole's periodic images. Each functional takes the same structure, which r²SCAN+rVV10 in our DFT code relaxed, mostly from a learned potential's proposal. Each element's binding energies are tied to one measured line, so the functionals' agreement on their size shows little, and it's their changes between members that test them. The runs have a frozen core, and on our test molecules r²SCAN's 2p shifts of Al, Si, P and S were on average 6 to 7% larger than all-electron PySCF's, by up to 0.6 eV, and some metals' were off by as large a share or more. A small shift whose initial- and final-state parts nearly cancel can be off by a larger one. A member with unlike atoms of an element gives the sort that its note names. Unless the quantity names an element, that atom can be of another element from one member to the next, as the one that binds comes first. Outside metals each face has its own zero, its vacuum level, so a change of binding energy between faces includes that of their potentials, and spectra wouldn't show it as it stands. Members can differ in their site and coverage, and their own records have the known errors."], "members": [{"member": "Mo", "note": "4f7/2 of surface Hf bonded to 6 O, and to N of the species; its sort is unchecked against measurements", "r²SCAN": 0.02, "HSE06": 0.05, "PBEsol": 0.01}, {"member": "W", "note": "4f7/2 of surface Hf bonded to 6 O, and to N of the species; its sort is unchecked against measurements", "r²SCAN": 0.01, "HSE06": 0.02, "PBEsol": 0.0}], "agreement": {"margin": 0.1, "all methods": {"on_each_member's_sign": {"agree": 0, "disagree": 0, "too_close_to_tell": 2}, "on_each_pair's_order": {"agree": 0, "disagree": 0, "too_close_to_tell": 1}}, "HSE06 against r²SCAN": {"on_each_member's_sign": {"agree": 0, "disagree": 0, "too_close_to_tell": 2}, "on_each_pair's_order": {"agree": 0, "disagree": 0, "too_close_to_tell": 1}, "mean_difference": 0.02, "mean_absolute_difference_as_percent_of_the_mean_size": null, "mean_absolute_difference_in_changes_between_members_as_percent_of_their_mean_size": null}, "PBEsol against r²SCAN": {"on_each_member's_sign": {"agree": 0, "disagree": 0, "too_close_to_tell": 2}, "on_each_pair's_order": {"agree": 0, "disagree": 0, "too_close_to_tell": 1}, "mean_difference": -0.01, "mean_absolute_difference_as_percent_of_the_mean_size": null, "mean_absolute_difference_in_changes_between_members_as_percent_of_their_mean_size": null}}}]}